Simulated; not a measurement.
{"formula": "La4GeAs2", "space_group": "I-42d", "property": "magnetic ground state among collinear orders", "method": {"name": "r²SCAN+rVV10", "program": "dft", "known_error": "On metals with no moment on V to Ni or in an f shell in our tests, it told rightly whether a magnet has a net moment or is an antiferromagnet in 4 of 7, gave moments to 7 of 18 that have no magnetic order, and made weak magnets' moments several times too large. Its competing phases and elements may have used any of our builds. Put on one zero, their energies agreed within 0.13 meV per atom in nine of ten, but about one magnetic run in fifty ended in another state."}, "values": {"magnetic_order": "none", "kind_of_order_is_decided_in_this_method": true, "net_moment_μB_per_formula_unit": 0.0}, "structure": {"cell": {"a": 9.233, "c": 9.234}, "sites": [["La", "16e", 0.0659, 0.1813, 0.307], ["Ge", "4a", 0, 0, 0], ["As", "8d", 0.3742, 0.25, 0.125]], "relaxed_in": "r²SCAN+rVV10", "starting_structure": "a calculated one from the Alexandria database"}, "ground_state": {"method": "r²SCAN+rVV10", "program": "dft", "energy_above_hull_meV_per_atom": 14}, "notes_on_the_results": {"notes": ["No lower state came from starting with parallel or opposed spins. The first, coarse run had moments, which died in the relaxation."]}}